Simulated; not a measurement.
{"step": "Ru(C2H5)Cp(CO)2* + O* → Ru(C2H4)Cp(CO)2* + OH*", "abbreviations": {"Cp": "cyclopentadienyl, C5H5"}, "face": "Ru(10-11)", "about": "Part of a network of reactions for the thermal atomic layer deposition of Ru on itself. The slab was cut from the crystal at rev-vdW-DF2's lattice (a = 2.711, c = 4.276 Å), and is 6.5 Å thick, with its lowest 50% of atoms held. In rev-vdW-DF2 its surface energy is 10% above that of the lowest face that was tried, (0001). In rev-vdW-DF2's tests of this slab with Cl, CO and an adatom, a finer k-mesh than the energies' moved an energy of adsorption by up to 0.02 eV (1.0%), a wider cell (where the site was the same) by 0.008 eV (0.4%), and more held layers by 0.09 eV (4.8%), where the percentages are of those energies' mean size.", "method": "Plane-wave PAW DFT in our DFT code. rev-vdW-DF2 made the structures and vibrations, from starts that learned potentials proposed, and r²SCAN+rVV10, optB88-vdW and RPBE are single points on those structures. optB88-vdW is close kin to rev-vdW-DF2, so their agreement shows little, and RPBE has no dispersion, so it binds large fragments too weakly. A star marks what is adsorbed. Each fragment is alone in its cell on a clean face, where a film that grows is crowded and rough. Energies are electronic, with no zero-point energy unless they say so. The slab is Ru96, with its lowest 48 atoms held, in a cell of 1.59 nm² by 25 Å, with a dipole correction. Its k-mesh is 2×2 shifted for structures and 2×2 shifted for energies, which are extrapolated from a Gaussian smearing of 0.2 eV. Each energy had a search for lower electronic states. rev-vdW-DF2's also tested for a magnet, and the other methods have spin only where it found one. Wavenumbers are with the slab held still, so by the reduced mass the stretch of a bond to one of its atoms is too low, by up to about half where that atom is much the lighter. Reactants and products are each at their lowest found, and apart, from runs that aren't among those timed here. For a metal complex that any cycle doses, a whole silane, H2, O2, O3 and N2O, that is only among the forms in which it lands from the gas. Atoms count as bonded within 1.22 times the sum of their covalent radii plus 0.1 Å, and hollows of different stacking aren't told apart.", "search": "The learned potential PET-MAD began 18 scans and 40 guesses with the bonds half made, and refined the lowest, which it also tried at 24 other places. Another learned potential climbed from 32 copies of the lowest tops. A second search began from a low pose of Ru(C2H5)Cp(CO)2* that DFT had relaxed. DFT tried 4 of the lowest paths, and a lower one may exist. Moves between sites and conformers are taken to be faster than the step. One calculator jumped between all these structures, which is the likely cause of any warning on its trajectory's energy.", "known_errors": ["Against 15 barriers of small molecules on Ru, Rh, Ir and NiAl, derived from measurements (three are those of functionals that match molecular beams, one of them RPBE), the mean absolute error was 0.41 eV (46% of the mean size) in rev-vdW-DF2, 0.50 (55%) in r²SCAN+rVV10, 0.35 (39%) in optB88-vdW and 0.16 (18%) in RPBE. On average rev-vdW-DF2 put the 7 from the gas 0.56 eV (77%) too low, the 5 splittings on the surface 0.29 eV (31%) too low and the 3 recombinations 0.28 eV (22%) too high. In rev-vdW-DF2, 29 differences between them of over 0.2 eV (0.87 on average) were 58% off, and 86% had the right sign. So rev-vdW-DF2 missed our pass mark (0.2 eV and 25%, with differences under 50% off and 85% right in sign). RPBE met it. Trends between faces are barely tested. No measured case had a halogen, a precursor or a large ligand, or was on Mo or a silicide.", "In all 26 whole reactions that were checked against tabulated enthalpies (of metal halides, carbonyls and RuO₄), all four methods put the way from the gaseous precursor to the film too far uphill, by a mean 1.6 to 1.9 eV a molecule (47% to 57% of the mean size). Their spread doesn't show this error, and how it's shared among the steps is unknown.", "A random 162 steps were searched again on PET-MAD alone, about three times as hard and from another seed. In rev-vdW-DF2 its top was over 0.1 eV lower (about 14% of a typical barrier) in 24, and that much higher in 11. Only 10 of the lower ones were converged saddles that lead to the products, and those were at most 0.5 eV lower.", "As a test of the program alone, VASP made r²SCAN+rVV10 single points on the same structures for 1099 steps of smaller fragments without spin. Its barriers differed from our DFT code's by a mean 0.004 eV (0.6% of their mean size), and by at most 0.03."], "outcome": "On the lowest proposed path DFT couldn't converge this step's saddle, so the barrier is only an estimate, which may be too high or too low. The top is no stationary point: DFT relaxed it with its reacting coordinates held where PET-MAD's path was highest, and with springs on any other bond within the adsorbate that was about to part. ", "reaction_energy_eV": {"rev-vdW-DF2": -1.1, "r²SCAN+rVV10": -1.21, "optB88-vdW": -1.15, "RPBE": -0.99, "range": "0.22 eV, 20% of their mean size (0.11 eV without RPBE)", "signs": "agree"}, "in_rev-vdW-DF2": {"apart": {"Ru(C2H5)Cp(CO)2*": "Ru to 4 Ru; C to 1 Ru; C to 2 Ru (×2); H to 1 Ru; O to 2 Ru; C to 3 Ru; O to 1 Ru", "O*": "O to 3 Ru", "Ru(C2H4)Cp(CO)2*": "Ru to 4 Ru; C to 1 Ru (×6); C to 3 Ru", "OH*": "O to 3 Ru"}, "at_the_top": {"bonds_to_the_slab_Å": {"Ru1–Ru(s)": [2.65, 2.73, 2.82, 3.06], "C9–Ru(s)": [2.28], "C15–Ru(s)": [2.25], "C17–Ru(s)": [2.14, 2.18], "H18–Ru(s)": [1.89], "C19–Ru(s)": [2.03, 2.16], "O20–Ru(s)": [2.22, 2.35], "C21–Ru(s)": [1.92], "O23–Ru(s)": [1.99, 2.01]}, "own_bonds_Å": {"Ru1–C2": 2.12, "Ru1–C5": 2.31, "C2–C5": 1.44, "Ru1–C11": 2.19, "C9–C11": 1.45, "Ru1–C13": 2.17, "C11–C13": 1.45, "C13–C15": 1.5, "C9–C17": 1.46, "C15–C17": 1.5, "C17–H18": 1.18, "Ru1–C19": 1.96, "C19–O20": 1.29, "Ru1–C21": 2.4, "C21–O22": 1.18, "H6–O23": 1.16}, "bader_charge_e": -1.7, "bader_charges_e": {"Ru1": 0.55, "C2": -0.09, "C5": -0.26, "C9": -0.11, "C11": -0.1, "C13": -0.1, "C15": -0.18, "C17": -0.24, "C19": 0.32, "O20": -1.06, "C21": 0.77, "O22": -1.12, "O23": -0.97}, "work_function_eV": {"clean": 5.2, "with_it": 4.66}, "d_band_centre_of_the_bonded_atoms_when_clean_eV": -1.37, "largest_move_of_a_slab_atom_Å": 0.21}}, "notes": ["Whatever has over nine atoms other than H is in a wider cell than the rest. Each energy is taken against its own cell's clean slab.", "Another path has a saddle in rev-vdW-DF2, at +0.88 eV from this top.", "Past the top further bonds part, to give Ru(C2H4)Cp(CO)* + CO* + OH*, so the path doesn't end at the equation's products, and any backward rate follows only from detailed balance."], "doubts": ["Some of these results are doubtful; see the notes after them."], "notes_on_the_results": {"doubts": ["Ru(C2H4)Cp(CO)2* has a ligand that touches its Ru only by another atom than the usual C, which is 2.77 Å away.", "Ru(C2H4)Cp(CO)2* has a ring that lies on the slab, and holds its Ru by only one carbon, so it's well on the way to splitting."]}, "run_times": ["a search for a fragment's poses with the learned potential PET-MAD (118 atoms): 1,679 s on 16 vCPUs (Intel Xeon).", "a search for a step's saddles with the learned potential PET-MAD, 2 runs (119 atoms): 1,948 to 3,789 s each on 16 vCPUs (Intel Xeon).", "rev-vdW-DF2 search for a saddle and its ends in our DFT code, with the learned potential PET-MAD choosing the steps, 3 runs (119 atoms): 1,679 to 22,952 s each on 16 vCPUs (AMD EPYC, Intel Xeon).", "rev-vdW-DF2 relaxation of a slab in our DFT code (96 atoms): 107 s on 16 vCPUs (Intel Xeon).", "rev-vdW-DF2 single point on a slab in our DFT code, with a search for lower electronic states, 3 runs (96 to 119 atoms): 45 to 835 s each on 16 vCPUs (AMD EPYC, Intel Xeon).", "r²SCAN+rVV10 single point on a slab in our DFT code, with a search for lower electronic states, 2 runs (96 to 119 atoms): 291 to 422 s each on 16 vCPUs (AMD EPYC, Intel Xeon).", "optB88-vdW single point on a slab in our DFT code, with a search for lower electronic states, 2 runs (96 to 119 atoms): 58 to 166 s each on 16 vCPUs (AMD EPYC, Intel Xeon).", "RPBE single point on a slab in our DFT code, with a search for lower electronic states, 2 runs (96 to 119 atoms): 39 to 251 s each on 16 vCPUs (AMD EPYC, Intel Xeon).", "searches for saddles and their ends with a learned potential, and not DFT (119 atoms): 21 s on one shared H100.", "rev-vdW-DF2 force constants of an adsorbate by finite differences in our DFT code, 4 runs (119 atoms): 1,613 to 3,754 s each on 16 vCPUs (AMD EPYC, Intel Xeon)."]}